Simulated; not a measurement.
{"formula": "La7Ir5", "space_group": "C2/m", "property": "electric field gradients and quadrupole couplings", "method": {"name": "r²SCAN", "program": "dft", "known_error": "These runs use's own PAW data, which differ from the ground state's."}, "notes": ["The gradients are for atoms at rest. Vzz is the tensor's principal value of largest size. A coupling is the size of eQVzz/h, for the isotope's tabulated quadrupole moment Q (Stone, IAEA, INDC(NDS)-0833, 2021). A site's number counts its element's sites in the structure's order.", "Spin–orbit coupling is left out, which can move the gradients at and beside Ir. In our tests it moved some heavy elements' by next to nothing, and Bi's in Bi₂Se₃ by over half."], "values": {"sites": {"La1": {"Vzz_1e21_V_per_m2": 8.34, "asymmetry": 0.14, "isotope": "139La", "quadrupole_coupling_size_MHz": 41.5, "highest_NQR_line_MHz": 8.88}, "La2": {"Vzz_1e21_V_per_m2": 6.85, "asymmetry": 0.17, "isotope": "139La", "quadrupole_coupling_size_MHz": 34.1, "highest_NQR_line_MHz": 7.29}, "La3": {"Vzz_1e21_V_per_m2": 7.77, "asymmetry": 0.06, "isotope": "139La", "quadrupole_coupling_size_MHz": 38.7, "highest_NQR_line_MHz": 8.29}, "La4": {"Vzz_1e21_V_per_m2": -3.09, "asymmetry": 0.27, "isotope": "139La", "quadrupole_coupling_size_MHz": 15.4, "highest_NQR_line_MHz": 3.28}, "Ir1": {"Vzz_1e21_V_per_m2": 7.05, "asymmetry": 0.42, "Vzz_axis": "at 34° to its shortest bond (to La)", "isotope": "191Ir", "quadrupole_coupling_size_MHz": 139, "highest_NQR_line_MHz": 71.5}, "Ir2": {"Vzz_1e21_V_per_m2": -14.6, "asymmetry": 0.5, "Vzz_axis": "at 85° to its shortest bond (to La)", "isotope": "191Ir", "quadrupole_coupling_size_MHz": 288, "highest_NQR_line_MHz": 150}, "Ir3": {"Vzz_1e21_V_per_m2": 4.34, "asymmetry": 0.51, "Vzz_axis": "at 60° to its shortest bond (to La)", "isotope": "191Ir", "quadrupole_coupling_size_MHz": 85.7, "highest_NQR_line_MHz": 44.7}}}, "structure": {"cell": {"a": 13.743, "b": 4.096, "c": 12.378, "beta": 105.55}, "sites": [["La", "2a", 0, 0, 0], ["La", "4i", 0.1545, 0, 0.5497], ["La", "4i", 0.2374, 0, 0.8604], ["La", "4i", 0.4554, 0, 0.7144], ["Ir", "2d", 0, 0.5, 0.5], ["Ir", "4i", 0.1964, 0, 0.3125], ["Ir", "4i", 0.3859, 0, 0.0765]], "relaxed_in": "r²SCAN", "starting_structure": "a calculated one from the Alexandria database"}, "ground_state": {"method": "r²SCAN", "program": "dft", "energy_above_hull_meV_per_atom": 9, "magnetic_order": "none"}, "notes_on_the_results": {"notes": ["By Löwdin's projections in the DFT code, Ir1's d orbitals hold 8.17 electrons, and dxy + dx²−y² − (dxz + dyz)/2 − dz² is +0.06, with z along the axis of Vzz; Ir2's d orbitals hold 8.21 electrons, and dxy + dx²−y² − (dxz + dyz)/2 − dz² is −0.01, with z along the axis of Vzz; Ir3's d orbitals hold 8.18 electrons, and dxy + dx²−y² − (dxz + dyz)/2 − dz² is +0.03, with z along the axis of Vzz. These counts move charge from anions to cations, so they compare only between sites with like neighbours, and to about 0.03 electron. A positive imbalance makes Vzz more positive, but uneven p orbitals, which aren't counted, often outweigh it.", "The gradient at Ir1, Ir2 and Ir3 is less sure than the known error says.", "At La1, La2, La3 and La4, a coarser mesh of k-points may change the gradient by up to a quarter, or by 0.04 × 10²¹ V/m² where it is small."]}, "run_times": {"this_property": ["r²SCAN single point with electric field gradients (12 atoms, 640 k-points): 49 s on 16 vCPUs (Intel Xeon).", "r²SCAN single point with electric field gradients on a coarser k-mesh as a check (12 atoms, 288 k-points): 1.8 min on 4 vCPUs (Intel Xeon).", "r²SCAN single point (12 atoms, 288 k-points): 24 s on 16 vCPUs (AMD EPYC).", "Together these used 27 vCPU-minutes."]}}